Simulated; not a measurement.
{"formula": "HfZrO4", "space_group": "I4_1md", "property": "surface energy and band edges", "of": {"face": "(1 1 0)", "termination": "2 O, with HfZr at 0.94 Å beneath it as cut"}, "method": {"name": "r²SCAN on a slab, with HSE06 for the band edges that are marked so", "program": "dft", "known_error": "In our tests on ten faces, ionisation energies were on average 0.4 eV off in HSE06 and 0.8 in r²SCAN, and up to 1.1 and 1.7 too low (MgO), and seven faces' affinities 0.3 and 0.4 eV off on average, and up to 0.9 and 1.2; the surface energy is untested."}, "notes": ["The cut breaks 6.4 Hf–O (2.09 Å) and 6.4 Zr–O (2.10 Å) bonds per nm², for the two new faces together.", "The slab is bare and stoichiometric. A learned potential (PET-OMat) chose its cut and starting positions, from which r²SCAN relaxed it, with its middle held. A reconstruction may have been missed.", "The values leave out spin–orbit coupling.", "The remaining notes are on the crystal's structure and ground state.", "The gap in r²SCAN is typically 20 to 30% too narrow, by our tests."], "values": {"surface_energy_J_per_m2": 1.41, "ionisation_energy_eV": 7.85, "electron_affinity_eV": 3.51, "ionisation_energy_hse06_eV": 8.61, "electron_affinity_hse06_eV": 3.17, "gap_at_face_eV": 4.34, "tensile_surface_stress_averaged_over_directions_N_per_m": 0.7, "outer_atoms_move_out_from_slab_middle_A": {"O": 0.03}}, "structure": {"cell": {"a": 6.863, "c": 6.478}, "sites": [["Hf", "4a", 0, 0, 0], ["Zr", "4a", 0, 0, 0.5], ["O", "8b", 0, 0.1942, 0.7518], ["O", "8b", 0, 0.195, 0.2479]], "relaxed_in": "r²SCAN", "starting_structure": "a calculated one from the Alexandria database", "slab": {"atoms": 60, "thickness_A": 24.3, "surface_cell": {"a": 5.83, "b": 5.83, "gamma": 112.6}}}, "ground_state": {"method": "r²SCAN", "program": "dft", "energy_above_hull_meV_per_atom": 52, "magnetic_order": "none"}, "notes_on_the_results": {"notes": ["The remaining notes are on the crystal's structure and ground state.", "Another structure of this formula, one from the Materials Project in space group I4_1md too but with its atoms arranged differently, lies 14 meV per atom below the crystal."]}, "run_times": {"this_property": ["The learned potential PET-OMat, first guess at the structure, which DFT may not use (12 atoms): 9 s on 4 vCPUs (AMD EPYC).", "The learned potential PET-OMat, screening and relaxations of candidate slabs, 3 runs (at most 128 atoms): from 62 s (1 face) to 6.8 min (13 faces) on 16 vCPUs, summing to 10 min.", "r²SCAN relaxation in a fixed cell, 8 runs (cell with vacuum): from 18 s (36 atoms, 9 k-points, 5 steps) to 1.9 min (72 atoms, 6 k-points, 9 steps) on 16 vCPUs (Intel Xeon), summing to 6.8 min.", "r²SCAN single point, 6 runs: from 12 s (12 atoms, 80 k-points) to 57 s (36 atoms, 12 k-points, cell with vacuum) on 4 vCPUs (Intel Xeon), summing to 2.7 min.", "r²SCAN single point, 11 runs (cell with vacuum): from 17 s (36 atoms, 16 k-points) to 97 s (72 atoms, 12 k-points) on 16 vCPUs (Intel Xeon), summing to 8.1 min.", "r²SCAN single point with band energies, 4 runs (cell with vacuum): from 73 s (60 atoms, 12 k-points, bands at 16 k-points) to 3.4 min (60 atoms, 16 k-points, bands at 38 k-points) on 16 vCPUs (Intel Xeon), summing to 9.2 min.", "r²SCAN single point with band energies, 2 runs (12 atoms, bands at 1 k-point): 6 s (32 k-points) and 6 s (45 k-points) on 4 vCPUs (Intel Xeon).", "HSE06 single point with band energies (12 atoms, 32 k-points, bands at 1 k-point): 15 s on 16 vCPUs (AMD EPYC).", "HSE06 single point, 4 runs (cell with vacuum): from 40 s (36 atoms, 4 k-points) to 2.4 min (48 atoms, 6 k-points) on 16 vCPUs, summing to 5.3 min.", "Together these used 11 vCPU-hours.", "These runs were for 4 cuts of its faces together."]}}